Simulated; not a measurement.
{"formula": "Sr2VF6", "space_group": "P2_1/c", "property": "a calculation that gave no result", "of": {"calculation": "magnetocrystalline anisotropy", "settings": {"functional": "r2SCAN", "self-consistent": false}}, "method": {"name": "magnetocrystalline anisotropy, for the crystal as relaxed in r²SCAN+U (U = 1 eV on V)", "program": "dft"}, "notes": ["The remaining notes are on the crystal's structure and ground state.", "In our tests on five chlorides and bromides, the gap in r²SCAN with a U was up to 1.5 eV too narrow. We have tested no fluoride, whose gap may be several eV too narrow.", "r²SCAN+U can choose the wrong magnetic order, or give one to a crystal that really has none."], "caution": "The crystal's structure or ground state is in some doubt; see the notes after the results.", "structure": {"cell": {"a": 5.403, "b": 6.552, "c": 9.049, "beta": 122.24}, "sites": [["Sr", "4e", 0.2809, 0.1026, 0.7406], ["V", "2a", 0, 0, 0], ["F", "4e", 0.1264, 0.0501, 0.2533], ["F", "4e", 0.1995, 0.7137, 0.0645], ["F", "4e", 0.372, 0.1514, 0.0532]], "relaxed_in": "r²SCAN+U (U = 1 eV on V)", "starting_structure": "a calculated one from the Alexandria database"}, "ground_state": {"method": "r²SCAN+U", "program": "dft", "energy_above_hull_meV_per_atom": 67, "magnetic_order": "ferromagnetic", "kind_of_order_is_decided_in_this_method": false}, "notes_on_the_results": {"notes": ["The anisotropy is not settled, since second variation comes out unstable, and self-consistent runs alone aren't made for an order of so low a symmetry. The finest k-mesh has 36 points, with a smearing of 0.05 eV. An unstable response may be the method's fault, or the calculated collinear order may be no minimum.", "The remaining notes are on the crystal's structure and ground state.", "The magnetic order is undecided, since the lowest states are too close to rank with confidence.", "The gap depends on the order: in r²SCAN+U and on the same k-points, another state, with opposed spins and no net moment, has a gap that is 0.10 eV wider."]}, "run_times": {"this_calculation": ["r²SCAN single point with force-theorem magnetic anisotropy, stopped by an error, 3 runs (18 atoms, 36 k-points, spin-polarised): 27 to 45 s each on 16 vCPUs (AMD EPYC), summing to 1.7 min.", "r²SCAN single point (18 atoms, 36 k-points, spin-polarised): 35 s on 4 vCPUs (AMD EPYC).", "pymatgen, Ewald sums of magnetic dipoles: 1 s on 4 vCPUs (AMD EPYC).", "Together these used 29 vCPU-minutes."]}}